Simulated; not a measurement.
{"formula": "KBi2CuS4", "space_group": "Cmc2_1", "property": "point defect", "of": {"defect": "Pb on Bi's site", "site": ["Bi", "4a", 0, 0.3493, 0.2098]}, "method": {"name": "r²SCAN supercell at one k-point, searched from several starting structures in PBEsol, corrected for its size, and set against HSE06's band edges", "program": "VASP 6.6.1, with our DFT code for the band edges and the permittivity, and pydefect 0.10.1 for the correction", "known_error": "Twenty-four acceptors' levels were 0.26 eV from measured ones on average, and mostly too deep, and localised holes were up to 0.8 eV too deep; formation energies were 0.5 eV off for Schottky and Frenkel pairs, nearly all in halides, and a like calculation of neutral oxygen vacancies was 0.8 eV off."}, "notes": ["Spin–orbit coupling is left out, and could move a level in the 6p shell of Pb by half an eV or more, though hardly one in its 6s shell.", "Only the nearest neighbours are listed, so longer bonds may be left out.", "The remaining notes are on the crystal's structure and ground state.", "The ground state's two gaps alone don't show whether spin–orbit coupling has inverted the bands.", "r²SCAN puts Cu's and Ag's filled d levels too high, so such a compound's gap is typically 0.6 to 1.1 eV too narrow, and can close.", "With spin–orbit coupling a gap in r²SCAN is usually too narrow, unless the bands are inverted, so it needn't be nearer the real one than the gap without."], "caution": "Some of these results are doubtful; see the notes after them.", "values": {"host_band_gap_eV": 1.5, "stable_charges": [0, -1], "further_charges_may_be_stable": true, "transition_levels": [{"charges": "0/-1", "above_valence_band_eV": 0.24, "below_conduction_band_eV": 1.26}], "formation_energy_with_fermi_level_at_valence_band_top_eV": {"+1": 1.59, "0": 0.79, "-1": 1.03}, "formation_energy_with_fermi_level_in_mid_gap_eV": 0.28, "growth_for_these_energies": {"favours_the_defect": "most", "chemical_potentials_from_elements_at_0_K_eV": {"Pb": -0.71, "Bi": -0.17}, "in_equilibrium_with": ["solid BiCuS₂ from the Materials Project", "solid KBiS₂ from the Materials Project", "solid Cu₃S₂ (structure by analogy)", "solid PbS from the Materials Project", "solid K₂Bi₈S₁₃ (structure by analogy)"]}, "unpaired_electrons": {"0": 1, "-1": 0}}, "structure": {"cell": {"a": 4.022, "b": 13.821, "c": 14.33}, "sites": [["K", "4a", 0, 0.1112, 0], ["Bi", "4a", 0, 0.3493, 0.2098], ["Bi", "4a", 0, 0.3817, 0.827], ["Cu", "4a", 0, 0.1486, 0.5262], ["S", "4a", 0, 0.0158, 0.78], ["S", "4a", 0, 0.2546, 0.373], ["S", "4a", 0, 0.2671, 0.6431], ["S", "4a", 0, 0.4289, 0.0065]], "relaxed_in": "r²SCAN", "starting_structure": "a measured one from the Crystallography Open Database"}, "ground_state": {"method": "r²SCAN", "program": "our DFT code", "energy_above_hull_meV_per_atom": 1, "magnetic_order": "none"}, "notes_on_the_results": {"notes": ["Charges from +1 to −1 were calculated, in a supercell of 80 atoms whose images lie 12.2 Å apart. There, at one mean-value k-point, away from Γ, VASP relaxed eleven defect structures with PBEsol, and then, with r²SCAN, the best at each charge that the defect held. A relaxation stops, often at its first step in the second functional, once it is predicted to gain under 4 meV more in the first or 8 meV in the second, and that gain is counted. One that runs out of steps may have up to 50 meV left. The size correction (after Kumagai and Oba) uses a static permittivity of 30 to over 200 by axis. Of two sites it is on the one that is lowest at a charge of −1, by 0.01 eV in PBEsol. Its other charges were started only there, and on another site its levels may differ.", "Aligned by the mean electrostatic potential, HSE06's valence-band top lies 0.61 eV below r²SCAN's, and its conduction-band bottom 0.01 eV above r²SCAN's, whose gap is 0.87 eV with the supercell's settings. These values leave out spin–orbit coupling, which narrows the ground state's gap by 0.58 eV. Unless it is said below, a deep level stays put while those edges move, so its depth changes by that edge's shift.", "At the level (0/−1) the hole is localised on a single Cu (one with 4 S neighbours). Its energy is taken from the orbital that it empties, in the distorted cell with that orbital filled, since r²SCAN would spread it out, and moves with the valence-band top from r²SCAN to HSE06. In our tests holes that spread this far over their neighbours came out 0.2 to 0.3 eV too deep in a cell of the usual size. So this acceptor may really be shallow. It isn't known whether the defect can turn positive, since no starting structure put a second hole into the first one's distortion.", "At a charge of −1, it has 6 S at 2.84 to 3.04 Å and 2 Cu at 3.27 Å, where Bi had 6 S at 2.68 to 3.11 Å and 2 Cu at 3.31 Å. At a charge of 0 the defect has the localised hole. 45% of its orbital is on one Cu, with 16% in all on two more Cu and 14% in all on two S nearby. The first Cu's 4 bonds to S, of 2.31 to 2.49 Å, shorten by between 0.00 and 0.10 Å.", "The following capture's numbers are only for information, and aren't settled, since the carrier is loosely trapped, and in GaN such a one's emission came out 0.8 eV too low. At a charge of 0 the defect can capture an electron from the conduction-band bottom, which frees 1.26 eV. The atoms then move, by 3.7 amu^½ Å in mass-weighted distance, and give 0.29 eV to phonons, so the emission peaks at 0.97 eV. Of that relaxation, 0.13 eV is the correction for the cell's size, mostly for the ions' polarisation beyond it. The motion and its forces are only those within the cell. By the forces that set off that motion, the phonons' mean energy is 20 meV, and so the Huang–Rhys factor is 14. That makes the band 0.18 eV wide at half its height in the cold, and 0.30 eV at 300 K. The two states' parabolas cross 0.80 eV up, which is the classical barrier to capture without light. Any error in HSE06's gap passes into these energies.", "With the Fermi level less than 0.47 eV below the conduction-band bottom its energy is below zero, so it would form until it had pushed the Fermi level back."]}, "run_times": {"this_property": ["Our DFT code, r²SCAN single point (16 atoms, 24 k-points): 19 s on 4 vCPUs (AMD EPYC).", "Our DFT code, HSE06 single point (16 atoms, 40 k-points): 87 s on 32 vCPUs (AMD EPYC).", "Our DFT code, r²SCAN single point with band energies (16 atoms, 54 k-points, bands at 4 k-points): 24 s on 4 vCPUs (AMD EPYC).", "Our DFT code, r²SCAN DFPT Γ-point phonons, permittivity and Born charges with their ground state (16 atoms, 80 k-points, 363-point k-mesh for the density and further k-points of its own for the field's response): 12 s on one H100 GPU.", "Our DFT code, r²SCAN DFPT Γ-point phonons with their ground state (16 atoms, 240 k-points): 2.5 min on 16 vCPUs (AMD EPYC).", "pydefect, finite-size charge corrections, 19 runs: 2 to 3 s each on 4 vCPUs (Intel Xeon), summing to 49 s.", "Its runs, timed or not, include those on the perfect crystal, and any on an element, but not those behind its hull of competing phases."]}}